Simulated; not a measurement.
{"formula": "CsCuMnCl5", "space_group": "C2/c", "property": "relaxed structure and formation energy", "method": {"name": "r²SCAN+U+rVV10 (U = 1.7 eV on Mn)", "program": "dft", "known_error": "On oxides and halides with a U in our tests, it missed measured formation enthalpies by 0.03 eV per atom and volumes by 2% on average. Its competing phases and elements may have used any of our builds. Put on one zero, their energies agreed within 0.13 meV per atom in nine of ten, but about one magnetic run in fifty ended in another state."}, "notes": ["A learned potential took the relaxation's first steps, and DFT finished it. No distortion of lower symmetry was looked for, except any that an order of spins or orbitals brings, so the crystal may be unstable against one.", "The hull is built from a list of measured and predicted phases of these elements, in the same method. Most of those were relaxed by a learned potential and then loosely by DFT, which in a few left the potential's cell as it was.", "The energies of the metals with a U, and of O₂, F₂ and Cl₂, each have a shift that is fitted to measured formation enthalpies.", "A label such as Cl1 counts that element's sites, in the structure's order.", "The formation energy is relative to bcc Cs, fcc Cu, Mn's fitted energy and Cl₂'s fitted energy.", "Our list of phases has no other structure of this formula, so none was compared.", "r²SCAN binds monovalent Cu in halides too weakly against divalent Cu and the metal, by 0.3 to 0.5 eV for each Cu atom in our tests against measurement. So it makes the real CuCl, CuBr and CuI unstable, and halides with less Cu too stable.", "r²SCAN+U+rVV10 can choose the wrong magnetic order, or give one to a crystal that really has none."], "caution": "Some of these results are doubtful; see the notes after them.", "values": {"formation_energy_eV_per_atom": -1.42, "energy_above_hull_meV_per_atom": 92, "band_gap_eV": 0.22, "gap_is_direct": false, "least_direct_gap_eV": 0.31, "density_g_per_cm3": 3.33, "volume_Å3_per_atom": 26.72, "magnetic_order": "ferrimagnetic", "kind_of_order_is_decided_in_this_method": true, "net_moment_μB_per_formula_unit": 4.0, "dimensions_of_bonding": 3, "is_polar": false, "nearest_neighbours_Å": {"Cu–Cl": 2.27, "Mn–Cl": 2.42, "Cs–Cl": 3.33}, "neighbours": {"Cs": "9 Cl at 3.33 to 3.77 Å", "Cu": "4 Cl at 2.27 Å [CuCl₄, with angles of 97, 99, 105 and 131°]", "Mn": "6 Cl (2 at 2.42, 2 at 2.55 and 2 at 2.66 Å) [MnCl₆ octahedron, angles 83 to 97°]", "Cl1": "2 Mn at 2.42 Å (144° apart) and 1 Cs at 3.37 Å", "Cl2": "1 Cu at 2.27 Å, 1 Mn at 2.55 Å (Cu–Cl–Mn 139°) and 2 Cs at 3.33 and 3.46 Å", "Cl3": "1 Cu at 2.27 Å, 1 Mn at 2.66 Å (Cu–Cl–Mn 133°) and 2 Cs at 3.34 and 3.77 Å"}, "lowest_mixture_of_other_formulas": [{"formula": "CsMnCl3", "space_group": "R-3m", "share_of_atoms": 0.625, "formation_energy_eV_per_atom": -1.982, "structure_is_from": "the Materials Project"}, {"formula": "CuCl2", "space_group": "C2/m", "share_of_atoms": 0.375, "formation_energy_eV_per_atom": -0.73, "structure_is_from": "the Materials Project"}], "energy_above_that_mixture_meV_per_atom": 92}, "structure": {"cell": {"a": 8.044, "b": 12.191, "c": 9.211, "beta": 108.8}, "sites": [["Cs", "4e", 0, 0.3382, 0.25], ["Cu", "4e", 0, 0.682, 0.25], ["Mn", "4a", 0, 0, 0], ["Cl", "4e", 0, 0.0617, 0.25], ["Cl", "8f", 0.0689, 0.1978, 0.5904], ["Cl", "8f", 0.1708, 0.431, 0.9336]], "relaxed_in": "r²SCAN+U+rVV10 (U = 1.7 eV on Mn)", "before_relaxation": {"source": "a calculated one from the Alexandria database", "space_group": "C2/c", "cell": {"a": 8.808, "b": 11.787, "c": 9.261, "beta": 111.93}, "sites": [["Cs", "4e", 0, 0.3439, 0.25], ["Cu", "4e", 0, 0.692, 0.25], ["Mn", "4a", 0, 0, 0], ["Cl", "4e", 0, 0.0556, 0.25], ["Cl", "8f", 0.0877, 0.1867, 0.5953], ["Cl", "8f", 0.2047, 0.42, 0.9183]]}}, "notes_on_the_results": {"notes": ["Through its 4 Cl, Cu shares corners with 4 Mn. Through its 6 Cl, Mn shares corners with 4 Cu and 2 Mn (Mn–Cl–Mn 144°). That count leaves out Cs.", "Occupations of the d shells' natural orbitals, out of 1 for each spin, with U = 1.7 eV on Mn: Mn, majority 1.00 × 3, 0.98, 0.96 and minority 0.11, 0.08, 0.03 × 2, 0.02.", "The electrons with a U may settle in several states, and this is the lowest that a search found in this cell.", "The band gap is indirect, from a point near k = (0.42, 0, −0.09) to a point near k = (0.08, 0.97, −0.4). Both edges of the gap belong to the majority spin. The least direct gap within one spin lies at the zone-boundary point k = (0.5, 0.5, 0). Here k is in the reciprocal axes of the conventional cell.", "The crystal has moments on Cu, which has no U, and in our tests on such compounds so narrow a gap in r²SCAN+U+rVV10 was typically a seventh of HSE06's."]}, "run_times": {"relaxation_and_ground_state": ["The learned potential PET-OMat, first guess at the structure, which DFT may not use (16 atoms): 11 s on 4 vCPUs (AMD EPYC).", "r²SCAN+U+rVV10 single point, 5 runs (spin-polarised): from 27 s (16 atoms, 45 k-points, light settings) to 87 s (32 atoms, 24 k-points, light settings) on 16 vCPUs (Intel Xeon), summing to 3.7 min.", "r²SCAN+U+rVV10 search for the lowest filling of the orbitals, 2 runs (16 atoms, 9 k-points, spin-polarised, light settings): 30 to 55 s each on 4 vCPUs (Intel Xeon).", "r²SCAN+U+rVV10 single point, 30 runs (spin-polarised): from 6 s (16 atoms, 30 k-points, light settings) to 62 s (32 atoms, 48 k-points) on 16 vCPUs, summing to 12 min.", "r²SCAN+U+rVV10 single point, 2 runs (16 atoms, 16 k-points, spin-polarised, light settings): 16 to 18 s each on 4 vCPUs (Intel Xeon).", "r²SCAN+U+rVV10 relaxation, 3 runs (spin-polarised): from 17 s (16 atoms, 48 k-points, 2 steps) to 66 s (32 atoms, 24 k-points, 5 steps) on 16 vCPUs (Intel Xeon), summing to 2.4 min.", "r²SCAN+U+rVV10 single point with band energies, 3 runs (16 atoms, 100 k-points, spin-polarised): from 22 s (bands at 15 k-points) to 78 s (bands at 119 k-points) on 16 vCPUs (Intel Xeon), summing to 2.6 min.", "Together these used 5.8 vCPU-hours."]}}